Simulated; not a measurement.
{"formula": "OsAl2", "space_group": "I4/mmm", "property": "lattice thermal conductivity", "of": {"temperature_K": 600}, "method": {"name": "the phonons' Boltzmann equation with three-phonon, four-phonon and isotope scattering, and wave-like tunnelling between branches, on forces from r²SCAN", "program": "Our DFT code, phono3py 4.13 and FourPhonon 1.3, with our own scripts for the force constants", "known_error": "In our test of r²SCAN near 300 K on 44 crystals that are bonded in three dimensions, it lay typically 13% above single crystals' measured values and 50% above polycrystals', and one in ten was off by a factor of 2."}, "notes": ["The conductivity is a mean over directions, for the perfect lattice as it is at 0 K, whether or not that survives to this temperature.", "The force constants were fitted to the forces in 88 randomly displaced supercells, with Born charges found by perturbation theory in our DFT code with r²SCAN.", "The strongest bonds set the cubic forces' share, which says little of a loosely held atom.", "The carriers' medians are weighted by the heat that each mode carries, and that of the free path needn't be the product of the other two. These medians follow whichever modes still carry the heat, so more scattering can raise them.", "Branches are counted from the lowest at each wavevector.", "The phonons' mesh has 6,174 wavevectors, and a listed mode's share of the heat is that of all its equivalent wavevectors together. The modes nearest Γ also stand for the longer waves that the mesh misses, so their shares, and those of the lowest frequencies, depend on the mesh.", "Tunnelling between branches is in the conductivity, and is left out of the shares of the heat and of the medians.", "The grains' walls are taken to scatter every phonon.", "Wavevectors q are in the reciprocal axes of the conventional cell.", "The values leave out spin–orbit coupling.", "The remaining notes are on the crystal's structure and ground state.", "In an intermetallic compound, boride, carbide or silicide of a transition metal, the gap in r²SCAN can be too wide as well as too narrow."], "structure": {"cell": {"a": 3.157, "c": 8.31}, "sites": [["Os", "2a", 0, 0, 0], ["Al", "4e", 0, 0, 0.3387]], "relaxed_in": "r²SCAN", "starting_structure": "a calculated one from the Materials Project"}, "values": {"conductivity_W_per_m_K": 11, "conductivity_by_axis_W_per_m_K": {"a": 11, "b": 11, "c": 11}, "isotopically_pure_conductivity_W_per_m_K": 11, "conductivity_in_100_nm_grains_W_per_m_K": 7.5, "frequency_below_which_heat_is_carried_in_100_nm_grains_cm-1": {"50%": 119, "90%": 339}, "percent_of_heat_by_the_lowest_three_branches_in_100_nm_grains": 76, "lattice_thermal_diffusivity_mm2_per_s": 3.8, "isochoric_heat_capacity_MJ_per_m3_K": 2.88, "heat_carriers": {"median_free_path_nm": 28, "median_speed_km_per_s": 3.3, "median_lifetime_ps": 8.0, "percent_of_heat_capacity_that_carries_half_the_heat": 1.8}, "frequency_below_which_heat_is_carried_cm-1": {"50%": 96, "90%": 312}, "percent_of_heat_by_frequency_cm-1": {"0 to 50": 25, "50 to 100": 28, "100 to 150": 21, "150 to 200": 10, "200 to 250": 1, "250 to 300": 4, "300 to 350": 5, "350 to 400": 2, "over 400": 4}, "percent_of_heat_by_branch": {"1": 28, "2": 26, "3": 30, "4": 1, "5": 3, "6": 5, "7 to 9": 8}, "modes_that_carry_the_most_heat": [{"branch": 3, "at": "q = (1/21, 0, 0)", "equivalent_wavevectors": 4, "frequency_cm-1": 30, "speed_km_per_s": 6.0, "lifetime_ps": 130, "percent_of_heat": 4.9}, {"branch": 1, "at": "q = (1/21, 0, 1/7)", "equivalent_wavevectors": 8, "frequency_cm-1": 26, "speed_km_per_s": 3.4, "lifetime_ps": 140, "percent_of_heat": 3.1}, {"branch": 3, "at": "q = (0, 0, 1/7)", "equivalent_wavevectors": 2, "frequency_cm-1": 34, "speed_km_per_s": 5.8, "lifetime_ps": 120, "percent_of_heat": 2.5}, {"branch": 2, "at": "q = (1/21, 0, 0)", "equivalent_wavevectors": 4, "frequency_cm-1": 23, "speed_km_per_s": 4.5, "lifetime_ps": 82, "percent_of_heat": 1.7}, {"branch": 3, "at": "q = (1/21, 0, 1/7)", "equivalent_wavevectors": 8, "frequency_cm-1": 50, "speed_km_per_s": 6.3, "lifetime_ps": 20, "percent_of_heat": 1.5}, {"branch": 1, "at": "q = (1/21, 0, 0)", "equivalent_wavevectors": 4, "frequency_cm-1": 21, "speed_km_per_s": 4.1, "lifetime_ps": 68, "percent_of_heat": 1.2}, {"branch": 3, "at": "q = (2/21, 1/21, 1/7)", "equivalent_wavevectors": 16, "frequency_cm-1": 81, "speed_km_per_s": 5.8, "lifetime_ps": 12, "percent_of_heat": 1.1}, {"branch": 3, "at": "q = (1/21, 1/21, 0)", "equivalent_wavevectors": 4, "frequency_cm-1": 46, "speed_km_per_s": 6.3, "lifetime_ps": 30, "percent_of_heat": 1.1}], "heat_capacity_weighted_anharmonic_linewidth_percent_of_frequency": 1.7, "cubic_forces_at_classical_thermal_displacements_percent_of_harmonic": 15, "four_phonon_percent_of_heat_carrying_phonons_scattering": 6, "tunnelling_percent_of_conductivity": 1}, "ground_state": {"method": "r²SCAN", "program": "our DFT code", "energy_above_hull_meV_per_atom": 0, "magnetic_order": "none"}, "notes_on_the_results": {"notes": ["The conductivity would be 7% higher without four-phonon scattering, and unchanged in the relaxation-time approximation.", "Our own correction for the longest sound waves, which phono3py's mesh samples poorly, gives 9% of the conductivity.", "By the fitted force constants, the lowest optical mode at Γ is 256 cm⁻¹, moving the atoms mostly perpendicular to c, with 78% of its kinetic energy on Al and 22% on Os; and the lowest mode of the waves that double the cell, at q = (1/2, 0, 1/2), is 121 cm⁻¹, moving the atoms mostly along c, with 94% of its kinetic energy on Os. A mode can be low because its atoms are heavy, so these shares needn't show which atom is held most loosely.", "A separate calculation of its harmonic spectrum, by frozen waves, found no imaginary mode at its own wavevectors.", "The remaining notes are on the crystal's structure and ground state.", "An estimate puts this formula's other structure higher. It rests on a stored DFT result in VASP's r²SCAN+rVV10, shifted by a fit to the scale of our DFT code's r²SCAN. Only the shift depends on a structure that a learned potential relaxed."]}, "run_times": {"this_property": ["Drawing of randomly displaced supercells: 1 s on 4 vCPUs (AMD EPYC).", "Our DFT code, r²SCAN single point, 92 runs: from 5 s (18 atoms, 24 k-points) to 44 s (27 atoms, 18 k-points) on 4 vCPUs, summing to 24 min.", "Our DFT code, r²SCAN DFPT permittivity and Born charges with their ground state (3 atoms, 512 k-points, further k-points of its own for the field's response): 17 s on 4 vCPUs (Intel Xeon Platinum 8259CL).", "phono3py and FourPhonon, phonon Boltzmann transport with three-phonon scattering and randomly sampled four-phonon processes, after a fit of force constants to given forces (3 atoms, 6,174 three-phonon q-points): 6.0 min on 16 vCPUs (AMD EPYC).", "Together these used 3.3 vCPU-hours."]}}